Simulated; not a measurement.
{"formula": "CaSnO2S", "space_group": "P4mm", "property": "piezoelectric response", "method": {"name": "r²SCAN, from the Berry phases and stresses of strained cells, the Born charges and the vibrations at Γ, at 0 K", "program": "dft", "known_error": "In our tests of r²SCAN on three crystals like wurtzite, d₃₃ was 2 to 20% from the measured one, and a soft crystal's coefficients, or those whose electrons' and atoms' parts largely cancel, can be much further off."}, "notes": ["The coefficients are the independent ones of one domain, in Voigt's notation, with x along a and y in the plane of a and b. e is for a held strain, and d for a free crystal. Both change sign in the inverted crystal.", "The values leave out spin–orbit coupling.", "The remaining notes are on the crystal's structure and ground state.", "The gap in r²SCAN is typically 20 to 30% too narrow, by our tests."], "structure": {"cell": {"a": 3.842, "c": 5.791}, "sites": [["Ca", "1a", 0, 0, 0], ["Sn", "1b", 0.5, 0.5, 0.3708], ["O", "2c", 0.5, 0, 0.2438], ["S", "1b", 0.5, 0.5, 0.7784]], "relaxed_in": "r²SCAN", "starting_structure": "a calculated one from the Open Quantum Materials Database"}, "values": {"largest_longitudinal_e_C_per_m2": 0.95, "largest_longitudinal_d_pC_per_N": 7.6, "largest_shear_d_pC_per_N": 6.6, "size_of_hydrostatic_d_pC_per_N": 5.4, "largest_longitudinal_g_mV_m_per_N": 79.4, "largest_thickness_coupling_k2_percent": 6.7, "largest_shear_thickness_coupling_k2_percent": 2.7, "largest_clamped_film_e31f_C_per_m2": 0.26, "largest_harvesting_figure_GPa": 0.71, "e_C_per_m2": {"e15": 0.02, "e31": 0.1, "e33": 0.95}, "d_pC_per_N": {"d15": 0.7, "d31": -1.1, "d33": 7.6}, "elastic_constants_GPa": {"C11": 182, "C12": 85.6, "C13": 52.7, "C33": 140, "C44": 32.9, "C66": 79.3}}, "ground_state": {"method": "r²SCAN", "program": "dft", "energy_above_hull_meV_per_atom": 22, "magnetic_order": "none"}, "notes_on_the_results": {"notes": ["The longitudinal e is largest in size along c, at +0.95 C/m². Of that, −0.33 comes from the electrons with the atoms held, and +1.28 from the atoms' shifts, to which the vibration at 358 cm⁻¹ (39% S, 34% Sn and 27% O, by kinetic energy) gives +1.18.", "A plate's most nearly longitudinal thickness vibration has a coupling k² of up to 6.7%, with the plate's normal along c. Along it, the static permittivity with the cell held is 10.1, and the stiffness against stretching is 140 GPa. A shear thickness vibration's k² is up to 2.7%, with the normal along (x, y, z) = (0.46, 0.46, 0.76). Its motion is along (x, y, z) = (−0.47, −0.47, 0.75), with an e of 0.38 C/m² in size and a stiffness at zero field of 59.0 GPa. The static permittivity along that normal is 10.1.", "In a film that its substrate holds in the plane, the transverse coefficient e₃₁,f, which is the charge on its faces for a stretch in the plane, is up to 0.26 C/m² in size, with the film's normal along c. With that normal, e₃₁,f is −0.26 C/m² for any stretch in the plane. Of the −0.26, +0.35 comes from the electrons with the atoms held, and −0.61 from the atoms' shifts, to which the vibration at 358 cm⁻¹ (39% S, 34% Sn and 27% O, by kinetic energy) gives −0.89. The harvesting figure e₃₁,f²/ε is up to 0.71 GPa, with the normal along c, where the film's relative permittivity is 10.8.", "In size, the largest longitudinal d is 7.6 pC/N, along c. The largest voltage coefficient g of a plate with electrodes on its faces, which is d over the free crystal's permittivity, both along its normal, is 79.4 mV m/N, along c. The largest shear coefficient of any cut is 6.6 pC/N in size, with the field along any direction 36° from c, and the shear in a plane that contains the field. The hydrostatic coefficient, which is the polarisation that an equal pressure on all sides gives, is 5.4 pC/N in size. For a field along the polar axis, in whichever sense gives the larger result, the least of the three principal strain coefficients is −1.1 pC/N."]}, "run_times": {"this_property": ["r²SCAN DFPT Γ-point phonons, permittivity and Born charges with their ground state (5 atoms, 256 k-points, further k-points of its own for the field's response): 16 s on 16 vCPUs (AMD EPYC).", "r²SCAN single point with Berry-phase polarisation, 5 runs (5 atoms, 486 k-points): 18 to 24 s each on 4 vCPUs (Intel Xeon), summing to 1.8 min.", "Together these used 11 vCPU-minutes."]}}